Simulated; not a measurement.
{"formula": "C15H14N2OS", "space_group": "P-1", "property": "effective masses", "method": {"name": "r²SCAN+rVV10 without spin–orbit coupling or phonons, as the bare bands' conductivity masses, averaged over each edge's carriers at 300 K", "program": "The DFT code and BoltzTraP2 26.3.1"}, "notes": ["A carrier's mass is the harmonic mean over directions.", "The distance to the next band is the least at one k-point, among the states within 0.1 eV of the edge.", "A density-of-states mass gives the effective density of states at 300 K, and can lie under the conductivity mass where a band isn't parabolic.", "Values are capped at 50 mₑ. A heavier mass is only rough, and the interpolation's noise can make it far too light.", "Coordinates of k are in the reciprocal axes of the conventional cell.", "The remaining notes are on the crystal's structure and ground state.", "In a crystal of molecules, the gap in r²SCAN+rVV10 was typically 35 to 45% narrower than by G₀W₀ in our tests."], "caution": "Some of these results are doubtful; see the notes after them.", "structure": {"cell": {"a": 8.303, "b": 8.613, "c": 10.754, "alpha": 90.95, "beta": 107.68, "gamma": 116.19}, "sites": [["C", "2i", -0.0024, 0.3243, 0.4441], ["C", "2i", 0.0429, 0.1653, 0.6225], ["C", "2i", 0.0696, 0.7756, 0.4651], ["C", "2i", 0.1811, 0.3711, 0.4451], ["C", "2i", 0.206, 0.9734, 0.0556], ["C", "2i", 0.218, 0.4262, 0.0696], ["C", "2i", 0.2251, 0.2076, 0.621], ["C", "2i", 0.233, 0.5793, 0.1276], ["C", "2i", 0.2489, 0.4188, 0.9499], ["C", "2i", 0.2953, 0.3143, 0.5339], ["C", "2i", 0.2859, 0.7275, 0.0683], ["C", "2i", 0.293, 0.5653, 0.8881], ["C", "2i", 0.313, 0.7207, 0.9471], ["C", "2i", 0.3355, 0.1333, 0.7113], ["C", "2i", 0.4158, 0.9568, 0.2604], ["H", "2i", -0.0114, 0.0814, 0.6897], ["H", "2i", 0.0929, 0.6334, 0.6261], ["H", "2i", 0.0954, 0.9622, 0.0952], ["H", "2i", 0.1425, 0.909, 0.9529], ["H", "2i", 0.2121, 0.8097, 0.4654], ["H", "2i", 0.1824, 0.3128, 0.1186], ["H", "2i", 0.2031, 0.5852, 0.2183], ["H", "2i", 0.2355, 0.4511, 0.3763], ["H", "2i", 0.2408, 0.3004, 0.9054], ["H", "2i", 0.3022, 0.1119, 0.0626], ["H", "2i", 0.3178, 0.5605, 0.795], ["H", "2i", 0.3517, 0.8367, 0.901], ["H", "2i", 0.4391, 0.3529, 0.5354], ["H", "2i", 0.4497, 0.1059, 0.5715], ["O", "2i", 0.3069, 0.0857, 0.8123], ["N", "2i", 0.3117, 0.8882, 0.1321], ["N", "2i", 0.472, 0.1174, 0.6709], ["S", "2i", 0.4155, 0.126, 0.3396]], "relaxed_in": "r²SCAN+rVV10", "starting_structure": "a measured one from the Crystallography Open Database"}, "values": {"electron_mass_mₑ": 3.6, "electron_masses_by_direction_mₑ": {"at 3° from [1−10]": 1.5, "at 10° from c": 9.3, "at 20° from [110]": 21}, "electron_density_of_states_mass_mₑ": 5.7, "effective_density_of_conduction_states_at_300_K_per_cm3": 3.4e+20, "conduction_bottom_at": "near k = (0.15, 0.2, −0.4)", "distance_to_the_next_conduction_band_eV": 0.11, "hole_mass_mₑ": 30, "hole_masses_by_direction_mₑ": {"at 3° from [011]": 14, "at 9° from [1−11]": "over 50", "at 11° from [110]": "over 50"}, "hole_density_of_states_mass_mₑ": 14, "effective_density_of_valence_states_at_300_K_per_cm3": 1.4e+21, "valence_top_at": "Γ", "distance_to_the_next_valence_band_eV": 0.06}, "ground_state": {"method": "r²SCAN+rVV10", "program": "dft", "energy_above_hull_meV_per_atom": 190, "magnetic_order": "none"}, "notes_on_the_results": {"notes": ["Holes, whose edge lies at Γ: 13.5 mₑ at 3° from [011], 50 at 9° from [1−11] and 140 at 11° from [110], with a harmonic mean of 29.7. Their density-of-states mass, with all bands and valleys, is 14.3 mₑ. At the edge's own wavevector, the next band lies 0.20 eV lower. Among the states within 0.1 eV of the edge, that vertical distance falls to about 0.06 eV.", "HSE06 puts the valence top at zone-boundary point k = (0.5, 0, 0), so the holes' masses may differ from these.", "The remaining notes are on the crystal's structure and ground state.", "Its volume ends 8% smaller than in the measured structure from which it began. The calculation leaves out thermal and zero-point expansion."], "on_the_method": {"known_error": "We have no test on crystals of molecules or on bands as narrow as its electrons' and holes', whose masses depend strongly on the functional, and whose real carriers often hop as small polarons."}}, "run_times": {"this_property": ["r²SCAN+rVV10 single point with band energies, 6 runs (66 atoms, 18 k-points): from 15 s (bands at 1 k-point) to 83 s (bands at 320 k-points) on 16 vCPUs (Intel Xeon), summing to 5.7 min.", "BoltzTraP2, band interpolation and Boltzmann transport (66 atoms, 6 bands, 552 irreducible k-points): 4 s on 4 vCPUs (Intel Xeon).", "Together these used 91 vCPU-minutes."]}}